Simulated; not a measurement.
{"formula": "Al7BN8", "space_group": "Cm", "property": "a dopant's or impurity's charge states, levels and formation energy", "of": {"defect": "Pt on Al's site", "site": ["Al", "4b", 0.3422, 0.2447, 0.1726]}, "series": ["Guests on Al's site in Al7BN8 (Cm)", "Pt on Al's site in different crystals"], "results": {"r²SCAN": {"method": {"name": "r²SCAN supercell at one k-point, searched from several starting structures in PBEsol, with more supplied afterwards, corrected for its size, and set against HSE06's band edges, with the energies of the states that are stable or nearly so from a larger supercell of 240 atoms", "program": "VASP 6.6.1 for the supercells and the alignment of the band edges, and our DFT code for the host's permittivities, gap in HSE06 and competing phases, with our own scripts for the search, the relaxations and the size correction", "known_error": "As it's run here, against 33 measured levels of 4d and 5d metals on a site (21 in Si or Ge), this method was 0.18 eV off on average, or 14% of the gap (35% at worst), and mostly too high, where guessing mid-gap is 26% off. Any that it didn't find in the gap (5) count as at its edge. That passed our mark. The tests of the method as it's run here weren't blind: the calculation, and our rules for which values count, were refined after results on those cases had been seen, though nothing was fitted to them. Formation energies were checked only for 8 interstitial 3d metals in Si, and were 0.43 eV (16%) from measured ones on average, and mostly too low.", "formation_energies": "They are VASP's, all lowered by 0.07 eV, which is our DFT code's difference from it on single points at a charge of 0, each with its own elements. That is because VASP's PAW files here are lighter."}, "values": {"host_band_gap_in_HSE06_eV": 5.08, "stable_charges": [3, 2, 1, 0, -1, -2, -3], "further_charges_may_be_stable": true, "transition_levels": [{"charges": "+3/+2", "above_valence_band_eV": 0.7, "below_conduction_band_eV": 4.38}, {"charges": "+2/+1", "above_valence_band_eV": 0.81, "below_conduction_band_eV": 4.28}, {"charges": "+1/0", "above_valence_band_eV": 2.18, "below_conduction_band_eV": 2.91}, {"charges": "0/-1", "above_valence_band_eV": 2.79, "below_conduction_band_eV": 2.3}, {"charges": "-1/-2", "above_valence_band_eV": 3.29, "below_conduction_band_eV": 1.8}, {"charges": "-2/-3", "above_valence_band_eV": 3.56, "below_conduction_band_eV": 1.53}], "formation_energy_with_fermi_level_at_valence_band_top_eV": {"+3": 0.9, "+2": 1.6, "+1": 2.41, "0": 4.58, "-1": 7.37, "-2": 10.66, "-3": 14.22}, "formation_energy_with_fermi_level_in_mid_gap_eV": 4.58, "growth_for_these_energies": {"favours_the_defect": "most", "chemical_potentials_from_elements_at_0_K_eV": {"Pt": -0.25, "Al": -2.23}, "in_equilibrium_with": ["the phases into which the crystal would decompose, in its place", "N₂ gas at 1000 K and 1 bar", "solid Pt₂Al from the Materials Project", "solid AlN from the Materials Project"]}, "unpaired_electrons": {"+3": 0, "+2": 1, "+1": 0, "0": 1, "-1": 0, "-2": 1, "-3": 0}, "capture_of_a_carrier": {"charge_before": -1, "captures": "hole", "zero_phonon_line_eV": 2.79, "relaxation_energy_eV": 1.06, "mean_phonon_energy_meV": 49, "huang_rhys_factor": 21.4, "classical_barrier_to_nonradiative_capture_eV": 0.71, "emission_peak_if_radiative_eV": 1.73, "emission_width_at_300_K_eV": 0.62}}, "bader_charges": {"method": "Bader's partition of r²SCAN's density in our DFT code, on VASP's structures and spins, in units of e. They are usually much smaller than formal charges.", "by_the_cell's_charge": {"+3": {"guest": 0.92, "atom_that_it_replaces": 2.5, "nearest_neighbours": [{"element": "N", "count": 5, "mean_charge": -1.88, "in_the_perfect_crystal": -2.44}]}, "+2": {"atom_that_it_replaces": 2.5, "nearest_neighbours": [{"element": "N", "count": 5, "mean_charge": -1.92, "in_the_perfect_crystal": -2.44}]}, "+1": {"guest": 0.87, "atom_that_it_replaces": 2.5, "nearest_neighbours": [{"element": "N", "count": 6, "mean_charge": -2.09, "in_the_perfect_crystal": -2.45}]}, "0": {"guest": 0.57, "atom_that_it_replaces": 2.5, "nearest_neighbours": [{"element": "N", "count": 5, "mean_charge": -2.11, "in_the_perfect_crystal": -2.44}]}, "−1": {"guest": 0.2, "atom_that_it_replaces": 2.5, "nearest_neighbours": [{"element": "N", "count": 4, "mean_charge": -2.12, "in_the_perfect_crystal": -2.42}]}, "−2": {"guest": -0.28, "atom_that_it_replaces": 2.5, "nearest_neighbours": [{"element": "Al", "count": 1, "mean_charge": 2.5, "in_the_perfect_crystal": 2.5}, {"element": "N", "count": 4, "mean_charge": -2.19, "in_the_perfect_crystal": -2.45}]}, "−3": {"guest": -0.75, "atom_that_it_replaces": 2.5, "nearest_neighbours": [{"element": "Al", "count": 2, "mean_charge": 2.49, "in_the_perfect_crystal": 2.5}, {"element": "N", "count": 3, "mean_charge": -2.2, "in_the_perfect_crystal": -2.44}]}}}, "second_code": {"method": "Our DFT code repeated the stable states in r²SCAN as single points on VASP's structures and spins, with its own PAW files and its own energies of the elements. It then searched each for a lower electronic state, with the spin free and the atoms held. The structures, the band edges, any change in a larger supercell and any hydrogen-like estimate are taken from the first calculation, so those aren't checked.", "levels_above_valence_band": {"(+3/+2)": {"VASP_eV": 0.7, "dft_eV": 0.7, "difference_as_percent_of_the_gap": 0.0}, "(+2/+1)": {"VASP_eV": 0.81, "dft_eV": 0.8, "difference_as_percent_of_the_gap": -0.2}, "(+1/0)": {"VASP_eV": 2.18, "dft_eV": 2.17, "difference_as_percent_of_the_gap": -0.1}, "(0/−1)": {"VASP_eV": 2.79, "dft_eV": 2.77, "difference_as_percent_of_the_gap": -0.3}, "(−1/−2)": {"VASP_eV": 3.29, "dft_eV": 3.3, "difference_as_percent_of_the_gap": 0.3}, "(−2/−3)": {"VASP_eV": 3.56, "dft_eV": 3.56, "difference_as_percent_of_the_gap": -0.1}}, "formation_energy_from_the_elements_in_mid_gap": {"VASP_eV": 6.63, "dft_eV": 6.56, "difference_as_percent": -1.0}, "search_by_charge": {"+3": "It found no state more than 0.05 eV lower.", "+2": "It found no state more than 0.05 eV lower.", "+1": "It found no state more than 0.05 eV lower.", "0": "It found no state more than 0.05 eV lower.", "−1": "It found no state more than 0.05 eV lower.", "−2": "It found no state more than 0.05 eV lower.", "−3": "It found no state more than 0.05 eV lower."}}, "g0w0": {"method": "Our DFT code ran G₀W₀ from r²SCAN, without spin–orbit coupling, on the host's own cell, with a k-mesh of 3×3×3, and on the defect's closed shells, with the supercell's 96 sites and one k-point. A closed shell's quasiparticle gives the level with the atoms held, and our own code corrects that for the cell's size, taking its charge as a point. VASP's energy of the relaxation that follows is added where an electron leaves, and subtracted where one arrives. A level that takes several electrons at once is the mean of its steps. These levels weren't converged in the cell's size or checked against measurements, and a d or f level can depend strongly on the functional from which G₀W₀ starts.", "host's_gap_eV": 5.84, "levels": {"(+3/+2)": {"r²SCAN's_level_as_percent_of_HSE06's_gap": 14, "G₀W₀'s_level_above_its_valence_band_eV": 0.81, "as_percent_of_its_gap": 14, "steps": [{"from_charge": 3, "to_charge": 2, "G₀W₀'s_level_with_the_atoms_held_eV": 2.28, "r²SCAN's_relaxation_energy_eV": 1.53, "change_in_a_larger_supercell_eV": 0.06}]}, "(+2/+1)": {"r²SCAN's_level_as_percent_of_HSE06's_gap": 16, "G₀W₀'s_level_above_its_valence_band_eV": 0.77, "as_percent_of_its_gap": 13, "steps": [{"from_charge": 1, "to_charge": 2, "G₀W₀'s_level_with_the_atoms_held_eV": 0.17, "r²SCAN's_relaxation_energy_eV": 0.44, "change_in_a_larger_supercell_eV": 0.16}]}, "(+1/0)": {"r²SCAN's_level_as_percent_of_HSE06's_gap": 43, "G₀W₀'s_level_above_its_valence_band_eV": 2.32, "as_percent_of_its_gap": 40, "steps": [{"from_charge": 1, "to_charge": 0, "G₀W₀'s_level_with_the_atoms_held_eV": 3.21, "r²SCAN's_relaxation_energy_eV": 0.91, "change_in_a_larger_supercell_eV": 0.01}]}, "(0/−1)": {"r²SCAN's_level_as_percent_of_HSE06's_gap": 55, "G₀W₀'s_level_above_its_valence_band_eV": 2.91, "as_percent_of_its_gap": 50, "steps": [{"from_charge": -1, "to_charge": 0, "G₀W₀'s_level_with_the_atoms_held_eV": 1.88, "r²SCAN's_relaxation_energy_eV": 1.06, "change_in_a_larger_supercell_eV": -0.03}]}, "(−1/−2)": {"r²SCAN's_level_as_percent_of_HSE06's_gap": 65, "G₀W₀'s_level_above_its_valence_band_eV": 3.71, "as_percent_of_its_gap": 64, "steps": [{"from_charge": -1, "to_charge": -2, "G₀W₀'s_level_with_the_atoms_held_eV": 5.84, "r²SCAN's_relaxation_energy_eV": 2.1, "change_in_a_larger_supercell_eV": -0.03}]}, "(−2/−3)": {"r²SCAN's_level_as_percent_of_HSE06's_gap": 70, "as_percent_of_its_gap": 64, "steps": [{"from_charge": -3, "to_charge": -2, "G₀W₀'s_level_with_the_atoms_held_eV": 2.87, "r²SCAN's_relaxation_energy_eV": 0.86, "change_in_a_larger_supercell_eV": 0.01}]}}}}, "HSE06": {"method": {"name": "HSE06 supercell at one k-point, with the atoms relaxed from where r²SCAN left them after a search in PBEsol, and from the structures that were supplied afterwards, and corrected for its size, with r²SCAN's changes of energy in a larger supercell of 240 atoms", "program": "Our DFT code, after the semilocal runs in VASP 6.6.1, with our own scripts for the search, the relaxations and the size correction", "known_error": "As it's run here, against 33 measured levels of 4d and 5d metals on a site (21 in Si or Ge), this method was 0.12 eV off on average, or 10% of the gap (32% at worst), and mostly too high, where guessing mid-gap is 26% off. Any that it didn't find in the gap (6) count as at its edge. That passed our mark. The tests of the method as it's run here weren't blind: the calculation, and our rules for which values count, were refined after results on those cases had been seen, though nothing was fitted to them."}, "values": {"host_band_gap_eV": 5.04, "stable_charges": [3, 1, 0, -1, -2, -3], "further_charges_may_be_stable": true, "transition_levels": [{"charges": "+3/+1", "above_valence_band_eV": 0.67, "below_conduction_band_eV": 4.37}, {"charges": "+1/0", "above_valence_band_eV": 2.03, "below_conduction_band_eV": 3.02}, {"charges": "0/-1", "above_valence_band_eV": 2.58, "below_conduction_band_eV": 2.46}, {"charges": "-1/-2", "above_valence_band_eV": 3.32, "below_conduction_band_eV": 1.73}, {"charges": "-2/-3", "above_valence_band_eV": 3.45, "below_conduction_band_eV": 1.6}], "capture_of_a_carrier": {"charge_before": -1, "captures": "hole", "zero_phonon_line_eV": 2.58, "relaxation_energy_eV": 1.11, "mean_phonon_energy_meV": 50, "huang_rhys_factor": 22.3, "classical_barrier_to_nonradiative_capture_eV": 0.48, "emission_peak_if_radiative_eV": 1.47, "emission_width_at_300_K_eV": 0.64}}}, "DD-RSH-CAM": {"method": {"name": "DD-RSH-CAM supercell at one k-point, with the atoms relaxed from where r²SCAN left them after a search in PBEsol, and from the structures that were supplied afterwards, and corrected for its size, with r²SCAN's changes of energy in a larger supercell of 240 atoms", "program": "Our DFT code, after the semilocal runs in VASP 6.6.1, with our own scripts for the search, the relaxations and the size correction", "known_error": "As it's run here, against 31 measured levels of 4d and 5d metals on a site (21 in Si or Ge), this method was 0.17 eV off on average, or 13% of the gap (32% at worst), and mostly too high, where guessing mid-gap is 25% off. Any that it didn't find in the gap (6) count as at its edge. That passed our mark. It gave no value for 2 more. The tests of the method as it's run here weren't blind: the calculation, and our rules for which values count, were refined after results on those cases had been seen, though nothing was fitted to them."}, "values": {"host_band_gap_eV": 5.89, "stable_charges": [3, 2, 1, 0, -1, -3], "further_charges_may_be_stable": true, "transition_levels": [{"charges": "+3/+2", "above_valence_band_eV": 1.29, "below_conduction_band_eV": 4.6}, {"charges": "+2/+1", "above_valence_band_eV": 1.34, "below_conduction_band_eV": 4.56}, {"charges": "+1/0", "above_valence_band_eV": 2.44, "below_conduction_band_eV": 3.46}, {"charges": "0/-1", "above_valence_band_eV": 3.09, "below_conduction_band_eV": 2.8}, {"charges": "-1/-3", "above_valence_band_eV": 4.03, "below_conduction_band_eV": 1.86}]}}}, "formation_energy_from_the_elements_in_mid_gap": {"about": "The guest comes from its element at 0 K, and any atom that it replaces returns to its own, so no compound limits their chemical potentials. The Fermi level is in the middle of HSE06's gap, and each method has its own lowest charge there. The elements have r²SCAN's structures and magnetic orders in each method, but for weak moments and moves worth under 0.05 eV, and any change that r²SCAN found in a larger supercell is added in each. Unless it's noted otherwise, the r²SCAN and rev-vdW-DF2 values are VASP's, shifted by our DFT code's difference from it on single points in r²SCAN. The HSE06 value comes from the same code and supercells as its levels, with no dispersion forces. The rev-vdW-DF2 value comes from single points in VASP on r²SCAN's structures and spins, at each charge within 0.5 eV of the lowest in r²SCAN. HSE06's and rev-vdW-DF2's formation energies haven't been checked against measurements. HSE06's value rests on elemental Pt, and a hybrid is poorly suited to a metal with partly filled d bands.", "r²SCAN": {"program": "VASP, shifted towards our DFT code", "charge": 0, "energy_eV": 6.56}, "HSE06": {"program": "our DFT code", "charge": 0, "energy_eV": 6.31, "by_charge_with_fermi_level_at_valence_band_top_eV": {"+3": 2.94, "+1": 4.29, "0": 6.31, "−1": 8.9, "−2": 12.21, "−3": 15.66}}, "rev-vdW-DF2": {"program": "VASP, shifted towards our DFT code", "charge": 0, "energy_eV": 6.5}, "agreement": {"on_the_sign": "they agree", "spread_eV": 0.25, "spread_as_percent_of_the_mean_size": 4}}, "explaining_quantities": {"about": "These are for the first supercell, and the charges that came out stable, except those whose energy is only an estimate. Each functional relaxes from the last one's structure, and stops once it's predicted to gain under 8 meV more (16 in r²SCAN, after its first step), so distances may be a few hundredths of an Å off its own minimum, or still the last one's. One k-point can split bonds that should be equal, by as much as 6% for a soft centre in a narrow gap, and so a splitting of that size doesn't show a real distortion. A guest's move off its site may be false too. Orbitals are Kohn–Sham ones at the supercell's one k-point, which misses the band edges, and count from that functional's own valence-band top with no correction for the cell's charge, so they aren't transition levels. The nearest atoms needn't all be bonded.", "host_band_edges_on_r²SCAN's_structure_with_the_mean_potentials_aligned": {"r²SCAN": {"valence_band_top_eV": 0.0, "conduction_band_bottom_eV": 4.35}, "HSE06": {"valence_band_top_eV": -0.65, "conduction_band_bottom_eV": 4.43}}, "host_static_permittivity_in_r²SCAN_principal_values": [8.9, 9.5, 9.6], "r²SCAN": {"moments_and_shares": "within VASP's atomic spheres", "nearest_atoms_of_the_replaced_atom_Å": {"N": [1.85, 1.88, 1.93, 1.93]}, "by_charge": {"+3": {"nearest_atoms_Å": {"N": [2.06, 2.08, 2.09, 2.24, 2.36]}, "guest_off_its_site_Å": 0.36, "largest_move_of_a_host_atom_Å": 1.17, "the_cell's_moment_μB": 0, "highest_filled_orbital": {"eV": 0.23, "percent_on_the_guest": 29}, "lowest_empty_orbital": {"eV": 1.86, "percent_on_the_guest": 54}}, "+2": {"nearest_atoms_Å": {"N": [2.0, 2.08, 2.09, 2.15, 2.36]}, "guest_off_its_site_Å": 0.51, "largest_move_of_a_host_atom_Å": 1.04, "the_cell's_moment_μB": 1, "moment_on_the_guest_μB": 0.12, "highest_filled_orbital": {"eV": 0.27, "percent_on_the_guest": 32}, "lowest_empty_orbital": {"eV": 1.63, "percent_on_the_guest": 42}}, "+1": {"nearest_atoms_Å": {"N": [2.09, 2.09, 2.1, 2.14, 2.35, 2.53]}, "guest_off_its_site_Å": 0.48, "largest_move_of_a_host_atom_Å": 1.06, "the_cell's_moment_μB": 0, "highest_filled_orbital": {"eV": 0.43, "percent_on_the_guest": 35}, "lowest_empty_orbital": {"eV": 2.05, "percent_on_the_guest": 53}}, "0": {"nearest_atoms_Å": {"N": [2.09, 2.09, 2.15, 2.33, 2.34]}, "guest_off_its_site_Å": 0.54, "the_cell's_moment_μB": 1, "moment_on_the_guest_μB": 0.43, "highest_filled_orbital": {"eV": 1.41, "percent_on_the_guest": 46}, "lowest_empty_orbital": {"eV": 2.44, "percent_on_the_guest": 56}}, "-1": {"nearest_atoms_Å": {"N": [2.08, 2.09, 2.18, 2.3], "Al": [2.56, 2.6]}, "guest_off_its_site_Å": 0.68, "largest_move_of_a_host_atom_Å": 0.91, "the_cell's_moment_μB": 0, "highest_filled_orbital": {"eV": 1.45, "percent_on_the_guest": 44}, "lowest_empty_orbital": {"eV": 3.93, "percent_on_the_guest": 55}}, "-2": {"nearest_atoms_Å": {"N": [2.09, 2.1, 2.28, 2.45], "Al": [2.53, 2.57]}, "guest_off_its_site_Å": 0.59, "the_cell's_moment_μB": 1, "moment_on_the_guest_μB": 0.41, "highest_filled_orbital": {"eV": 1.6, "percent_on_the_guest": 41}, "lowest_empty_orbital": {"eV": 2.57, "percent_on_the_guest": 56}}, "-3": {"nearest_atoms_Å": {"N": [2.09, 2.09, 2.47], "Al": [2.49, 2.51, 2.56]}, "guest_off_its_site_Å": 0.67, "largest_move_of_a_host_atom_Å": 0.46, "the_cell's_moment_μB": 0, "highest_filled_orbital": {"eV": 1.6, "percent_on_the_guest": 40}, "lowest_empty_orbital": {"eV": 5.14, "percent_on_the_guest": 5}}}}, "HSE06": {"moments_and_shares": "Hirshfeld's and Voronoi's, in our DFT code", "nearest_atoms_of_the_replaced_atom_Å": {"N": [1.85, 1.88, 1.93, 1.93]}, "by_charge": {"+3": {"nearest_atoms_Å": {"N": [2.04, 2.05, 2.07, 2.23, 2.32]}, "guest_off_its_site_Å": 0.36, "largest_move_of_a_host_atom_Å": 1.17, "the_cell's_moment_μB": 0, "highest_filled_orbital": {"eV": 0.18, "percent_on_the_guest": 16}, "lowest_empty_orbital": {"eV": 2.82, "percent_on_the_guest": 41}}, "+1": {"nearest_atoms_Å": {"N": [2.06, 2.08, 2.08, 2.12, 2.33, 2.49]}, "guest_off_its_site_Å": 0.48, "largest_move_of_a_host_atom_Å": 1.11, "the_cell's_moment_μB": 0, "highest_filled_orbital": {"eV": 0.36, "percent_on_the_guest": 20}, "lowest_empty_orbital": {"eV": 3.1, "percent_on_the_guest": 40}}, "0": {"nearest_atoms_Å": {"N": [2.07, 2.07, 2.12, 2.29, 2.31]}, "guest_off_its_site_Å": 0.53, "largest_move_of_a_host_atom_Å": 1.04, "the_cell's_moment_μB": 1, "moment_on_the_guest_μB": 0.45, "highest_filled_orbital": {"eV": 1.45, "percent_on_the_guest": 33}, "lowest_empty_orbital": {"eV": 3.38, "percent_on_the_guest": 41}}, "-1": {"nearest_atoms_Å": {"N": [2.06, 2.06, 2.15, 2.25]}, "guest_off_its_site_Å": 0.66, "largest_move_of_a_host_atom_Å": 0.96, "the_cell's_moment_μB": 0, "highest_filled_orbital": {"eV": 1.46, "percent_on_the_guest": 30}, "lowest_empty_orbital": {"eV": 5.09, "percent_on_the_guest": 27}}, "-2": {"nearest_atoms_Å": {"N": [2.08, 2.08, 2.25, 2.42], "Al": [2.56]}, "guest_off_its_site_Å": 0.54, "largest_move_of_a_host_atom_Å": 0.36, "the_cell's_moment_μB": 1, "moment_on_the_guest_μB": 0.46, "highest_filled_orbital": {"eV": 1.79, "percent_on_the_guest": 30}, "lowest_empty_orbital": {"eV": 3.55, "percent_on_the_guest": 41}}, "-3": {"nearest_atoms_Å": {"N": [2.07, 2.08, 2.44], "Al": [2.49, 2.51, 2.56]}, "guest_off_its_site_Å": 0.67, "largest_move_of_a_host_atom_Å": 0.45, "the_cell's_moment_μB": 0, "highest_filled_orbital": {"eV": 1.77, "percent_on_the_guest": 27}, "lowest_empty_orbital": {"eV": 5.84, "percent_on_the_guest": 2}}}}, "DD-RSH-CAM": {"moments_and_shares": "Hirshfeld's and Voronoi's, in our DFT code", "nearest_atoms_of_the_replaced_atom_Å": {"N": [1.85, 1.88, 1.93, 1.93]}, "by_charge": {"+3": {"nearest_atoms_Å": {"N": [2.03, 2.05, 2.06, 2.24, 2.33]}, "guest_off_its_site_Å": 0.34, "largest_move_of_a_host_atom_Å": 1.18, "the_cell's_moment_μB": 0, "highest_filled_orbital": {"eV": 0.15, "percent_on_the_guest": 11}, "lowest_empty_orbital": {"eV": 3.77, "percent_on_the_guest": 41}}, "+2": {"nearest_atoms_Å": {"N": [1.99, 2.05, 2.07, 2.12, 2.32]}, "guest_off_its_site_Å": 0.49, "largest_move_of_a_host_atom_Å": 1.09, "the_cell's_moment_μB": 1, "moment_on_the_guest_μB": 0.1, "highest_filled_orbital": {"eV": 0.12, "percent_on_the_guest": 11}, "lowest_empty_orbital": {"eV": 3.61, "percent_on_the_guest": 31}}, "+1": {"nearest_atoms_Å": {"N": [2.06, 2.06, 2.07, 2.11, 2.32, 2.49]}, "guest_off_its_site_Å": 0.48, "largest_move_of_a_host_atom_Å": 1.11, "the_cell's_moment_μB": 0, "highest_filled_orbital": {"eV": 0.31, "percent_on_the_guest": 14}, "lowest_empty_orbital": {"eV": 4.08, "percent_on_the_guest": 40}}, "0": {"nearest_atoms_Å": {"N": [2.06, 2.06, 2.12, 2.29, 2.33]}, "guest_off_its_site_Å": 0.53, "largest_move_of_a_host_atom_Å": 1.05, "the_cell's_moment_μB": 1, "moment_on_the_guest_μB": 0.47, "highest_filled_orbital": {"eV": 1.33, "percent_on_the_guest": 30}, "lowest_empty_orbital": {"eV": 4.46, "percent_on_the_guest": 42}}, "-1": {"nearest_atoms_Å": {"N": [2.06, 2.06, 2.15, 2.24]}, "guest_off_its_site_Å": 0.67, "largest_move_of_a_host_atom_Å": 0.98, "the_cell's_moment_μB": 0, "highest_filled_orbital": {"eV": 1.47, "percent_on_the_guest": 28}, "lowest_empty_orbital": {"eV": 6.13, "percent_on_the_guest": 23}}, "-3": {"nearest_atoms_Å": {"N": [2.07, 2.07, 2.47], "Al": [2.49, 2.52, 2.56]}, "guest_off_its_site_Å": 0.68, "largest_move_of_a_host_atom_Å": 0.47, "the_cell's_moment_μB": 0, "highest_filled_orbital": {"eV": 1.93, "percent_on_the_guest": 28}, "lowest_empty_orbital": {"eV": 6.76, "percent_on_the_guest": 2}}}}}, "structure": {"host": {"relaxed_in": "r²SCAN", "relaxed_by": "our DFT code", "cell": {"a": 9.766, "b": 6.092, "c": 7.183, "beta": 132.7}, "sites": [["Al", "2a", 0, 0, 0], ["Al", "2a", 0.0951, 0, 0.6771], ["Al", "2a", 0.5158, 0, 0.004], ["Al", "4b", 0.2637, 0.2519, 0.5113], ["Al", "4b", 0.3422, 0.2447, 0.1726], ["B", "2a", 0.5887, 0, 0.6741], ["N", "2a", 0.3234, 0, 0.0039], ["N", "2a", 0.4203, 0, 0.671], ["N", "2a", 0.7938, 0, 0.9766], ["N", "2a", 0.9055, 0, 0.6749], ["N", "4b", 0.0727, 0.2707, 0.5221], ["N", "4b", 0.1504, 0.2458, 0.1743]], "starting_structure": "an ordered model of a disordered alloy, made by putting other elements into a structure from the Materials Project or the Crystallography Open Database and relaxing it with the learned potential PET-OMat"}, "defect_in_r²SCAN": {"supercell_vectors_Å": [[9.766, 0.0, 0.005], [4.883, -9.137, 0.003], [-0.018, 0.0, -10.558]], "the_16_nearest_atoms_from_the_guest_by_charge_Å": {"+3": [["N", 0.4, -1.69, -1.09], ["N", -2.06, -0.14, -0.26], ["N", 0.35, 1.39, -1.52], ["N", -0.57, -0.88, 1.98], ["N", 0.49, 2.0, 1.16], ["Al", -0.36, 1.05, 2.46], ["N", 2.77, -0.12, -0.25], ["Al", -0.2, 2.8, -0.37], ["Al", 2.23, 1.39, -1.21], ["Al", 2.3, -1.69, -1.13], ["Al", -2.52, 1.39, -1.2], ["Al", -2.83, -0.08, 1.46], ["Al", -0.21, -3.18, -0.2], ["B", -0.21, 1.31, -2.98], ["B", 0.11, -2.01, 2.6], ["Al", -0.19, -1.67, -2.85]], "+2": [["N", -0.06, -0.68, 1.88], ["N", 0.26, -1.76, -1.08], ["N", 0.17, 1.39, -1.55], ["N", -2.13, -0.22, -0.19], ["N", 0.35, 2.03, 1.15], ["N", 2.6, -0.17, -0.23], ["Al", -0.41, 1.08, 2.48], ["Al", 2.06, 1.35, -1.21], ["Al", -0.37, 2.77, -0.37], ["Al", 2.15, -1.76, -1.11], ["Al", -2.66, 1.3, -1.15], ["B", -0.46, -1.97, 2.53], ["Al", -2.84, -0.32, 1.56], ["B", -0.39, 1.28, -2.98], ["Al", -0.4, -3.25, -0.17], ["Al", -0.37, -1.71, -2.83]], "+1": [["N", 0.23, -0.66, 1.97], ["N", 0.27, -1.79, -1.04], ["N", 0.18, 1.41, -1.54], ["N", -2.12, -0.23, -0.13], ["N", 0.39, 2.0, 1.17], ["N", 2.52, -0.2, -0.13], ["Al", 2.06, 1.34, -1.16], ["Al", 2.12, -0.32, 1.72], ["Al", -0.35, 1.05, 2.53], ["Al", -0.36, 2.76, -0.33], ["Al", 2.16, -1.79, -1.06], ["Al", -2.67, 1.27, -1.09], ["Al", -2.72, -0.3, 1.65], ["B", -0.38, 1.28, -2.94], ["B", -0.38, -1.93, 2.57], ["Al", -0.38, -3.27, -0.12]], "0": [["N", 0.27, -0.73, 1.94], ["N", 0.23, 1.34, -1.58], ["N", 0.32, -1.84, -1.07], ["N", 0.4, 1.98, 1.16], ["N", -2.3, -0.36, -0.19], ["Al", 2.1, 1.19, -1.17], ["Al", -0.32, 0.96, 2.48], ["Al", -0.33, 2.67, -0.38], ["Al", 2.16, -0.41, 1.61], ["N", 2.73, -0.32, -0.19], ["Al", 2.21, -1.85, -1.09], ["Al", -2.66, 1.17, -1.13], ["Al", -2.71, -0.38, 1.59], ["B", -0.35, 1.2, -2.97], ["B", -0.35, -2.0, 2.52], ["Al", -0.34, -3.32, -0.17]], "-1": [["N", 0.15, 1.29, -1.63], ["N", 0.19, -0.79, 1.92], ["N", 0.24, -1.87, -1.09], ["N", 0.28, 1.97, 1.16], ["Al", 2.02, 1.05, -1.17], ["Al", 2.07, -0.47, 1.51], ["Al", -0.42, 0.9, 2.44], ["Al", -0.43, 2.59, -0.41], ["N", -2.78, -0.48, -0.23], ["N", 2.8, -0.42, -0.24], ["Al", 2.14, -1.9, -1.12], ["Al", -2.79, 1.08, -1.16], ["B", -0.45, 1.12, -3.0], ["B", -0.45, -2.05, 2.49], ["Al", -2.84, -0.45, 1.56], ["Al", -0.44, -3.36, -0.22]], "-2": [["N", 0.4, -0.74, 1.92], ["N", 0.33, 1.31, -1.61], ["N", -2.22, -0.46, -0.25], ["N", 0.52, -2.06, -1.22], ["Al", -0.18, 1.06, 2.29], ["Al", -0.19, 2.55, -0.25], ["Al", 2.17, 1.06, -1.19], ["Al", 2.26, -0.49, 1.53], ["N", 2.86, -0.44, -0.26], ["Al", -2.53, 1.08, -1.17], ["Al", -2.58, -0.44, 1.53], ["B", -0.21, -2.02, 2.47], ["B", -0.23, 1.14, -3.0], ["Al", 2.33, -1.98, -1.16], ["N", 0.35, 2.82, 1.62], ["N", -2.03, 1.08, 2.39]], "-3": [["N", 0.25, 1.27, -1.64], ["N", 0.32, -0.78, 1.91], ["N", 0.45, -2.09, -1.24], ["Al", -0.26, 1.02, 2.26], ["Al", -0.26, 2.49, -0.25], ["Al", 2.08, 0.95, -1.15], ["Al", 2.16, -0.51, 1.43], ["N", -2.62, -0.56, -0.28], ["N", 2.93, -0.52, -0.3], ["Al", -2.63, 1.01, -1.18], ["Al", -2.68, -0.48, 1.52], ["B", -0.3, -2.04, 2.44], ["B", -0.32, 1.08, -3.0], ["Al", 2.28, -2.01, -1.17], ["N", 0.25, 2.82, 1.63], ["N", -2.12, 1.04, 2.37]]}}}, "notes": {"on all the methods": ["Charges from +3 to −3 were calculated, in a supercell of 96 atoms whose images lie 9.8 Å apart. There, at one mean-value k-point, away from Γ, VASP relaxed 223 defect structures with PBEsol, and then, with r²SCAN, the best at each charge that the defect held. A relaxation stops, often at its first step in the second functional, once it is predicted to gain under 4 meV more in the first or 8 meV in the second (16 after its first step), and that gain is counted. One that runs out of steps may have up to 50 meV left. The size correction (after Kumagai and Oba) uses a static permittivity of 8.9 to 9.6 by axis. Of the structures in PBEsol, 76 began from random distortions on the reported site, at charges of +3, +2, +1, 0, −1, −2 and −3. Where PBEsol left other forms near the best there, the lowest few were relaxed in r²SCAN too. Last, seven in PBEsol began from the best structure of a nearby charge. That stage found no clearly lower state that is counted. Since the first supercell's size can decide between close structures, one more of them, at a charge of +2, was relaxed in r²SCAN in a larger one too. For the charge +2 such a structure lies 0.16 eV (3% of HSE06's gap) below the earlier choice there, and 0.02 eV below it in the first supercell. It takes that one's place in both cells. Unless it was supplied later, a structure that was replaced didn't go on to the hybrids, in which it could be the lower. After all that, one more structure on the reported site was supplied, since other runs of ours suggested a lower state or a further stable charge. At +3 there was one that we had relaxed from HSE06's structure in a first pass. That one was relaxed in r²SCAN in the first supercell and, if it was sound there, in the larger one, which decides. That lowered r²SCAN's own state by 0.50 eV at +3. No such find was supplied at other charges, whose changes in the larger supercell stay as they were. Any other site is compared with this one as it was before those finds. Each of three sites of Al had its own search through the charges. The numbers here are for the site Al5, on which the defect costs least in r²SCAN, to within 0.05 eV, at a charge of 0. Of the five sites that Al has, only three were calculated.", "The levels on the other sites are only for information, and are from r²SCAN's energies in the first supercell, counted from HSE06's valence-band top.", "No charge more positive than +3 was calculated, though it may reach one, so a level may be missing, and the formation energy too high.", "Only the nearest neighbours are listed, so longer bonds may be left out.", "An element's sites are numbered in the order in which the structure lists them.", "Every value leaves out spin–orbit coupling, which in r²SCAN hardly changes the host's gap. It is strong in the 5d shell of Pt, so any level or spin that involves that shell is less sure.", "The host was relaxed with its symmetry kept. On a coarser k-mesh that both codes took, VASP's gap with the supercell's PAW files differs from our DFT code's in HSE06 by −0.005 eV (−0.1%), and in DD-RSH-CAM by −0.019 eV (−0.3%).", "DD-RSH-CAM's share of exact exchange comes from the electronic permittivity in r²SCAN, and wasn't made self-consistent. Fitted to the screening in the random-phase approximation on r²SCAN's bands, its inverse range is 1.45 Å⁻¹.", "The search can still miss a lower structure. In 91 settled defects of a random sample, twelve further random starting structures at each charge that they held lowered the least energy at some Fermi level by over 0.1 eV in 11, in r²SCAN's first supercell. The median of those falls was 0.4 eV (17% of the gap), and the largest 1.9 eV. Counting unstable charges too, 27 of 424 states fell by over 0.1 eV. This record's values include no such further random structures.", "To scale any error here, 0.1 eV is 2% of this crystal's gap in HSE06. The tests and other runs of ours that the methods' notes cite mostly used earlier builds of the programs."], "on r²SCAN": ["Aligned by the mean electrostatic potential, HSE06's valence-band top lies 0.65 eV below r²SCAN's, and its conduction-band bottom 0.08 eV above r²SCAN's, whose gap is 4.35 eV with the supercell's settings. Unless it is said below, a deep level stays put while those edges move, so its depth changes by that edge's shift.", "With r²SCAN, VASP also relaxed the states that are stable or nearly so in a larger supercell, of 240 atoms whose images lie 14.4 Å apart, and corrected them likewise. That changed their energies by −0.20 eV at +3, −0.13 eV at +2, +0.03 eV at +1, +0.03 eV at 0, +0.01 eV at −1, −0.02 eV at −2 and −0.01 eV at −3. The results include those changes, while the structures and the relaxation that follows a capture are the first cell's. Any other charge takes the change of the nearest one that was repeated, or of that one's earlier structure where the larger cell chose another. Counting from the valence-band top, and with the structures that the larger cell chose, the first cell alone gave (+3/+2) at 0.64 eV; (+2/+1) at 0.65 eV; (+1/0) at 2.17 eV; (0/−1) at 2.81 eV; (−1/−2) at 3.31 eV; (−2/−3) at 3.55 eV. A still larger cell might move (+2/+1) by up to as much again, either way.", "At a charge of +1, it has 6 N at 2.09 to 2.53 Å, where Al had 4 N at 1.85 to 1.93 Å, and lies 0.5 Å off the site, and one N atom has moved 1.1 Å towards the defect's site. At a charge of 0, with one unpaired electron and 74% of the atoms' spin on one Pt and one N, it has 5 N at 2.09 to 2.34 Å, where Al had 4 N at 1.85 to 1.93 Å, and lies 0.5 Å off the site, and one N atom has moved 1.0 Å towards the defect's site. At a charge of +2, with one unpaired electron and 60% of the atoms' spin on one N, it has 5 N at 2.00 to 2.36 Å, where Al had 4 N at 1.85 to 1.93 Å, and lies 0.5 Å off the site, and one N atom has moved 1.0 Å towards the defect's site. At a charge of +3, it has 5 N at 2.06 to 2.36 Å, where Al had 4 N at 1.85 to 1.93 Å, and lies 0.4 Å off the site, and 2 N atoms have moved 1.1 to 1.2 Å off their sites, and two N have formed a bond of 1.61 Å. At a charge of −1, it has 4 N at 2.08 to 2.30 Å, where Al had 4 N at 1.85 to 1.93 Å (of which 1 N is now 2.83 Å away), and lies 0.7 Å off the site, and one N atom has moved 0.9 Å towards the defect's site.", "These energies put the crystal 135 meV per atom above its competing phases of other formulas, so it is taken as level with them, which narrows the chemical potentials' range or fixes them.", "At a charge of −1 the defect can capture a hole from the valence-band top, which frees 2.79 eV. The atoms then move, by 2.9 amu^½ Å in mass-weighted distance, and give 1.06 eV to phonons, so the emission peaks at 1.73 eV. Of that relaxation, 0.23 eV is the correction for the cell's size, mostly for the ions' polarisation beyond it. The motion and its forces are only those within the cell. By the forces that set off that motion, the phonons' mean energy is 49 meV, and so the Huang–Rhys factor is 21. That makes the band 0.54 eV wide at half its height in the cold, and 0.62 eV at 300 K. The two states' parabolas cross 0.71 eV up, which is the classical barrier to capture without light. Any error in HSE06's gap passes into these energies. Stiff modes rule the phonons' mean energy, so the Huang–Rhys factor is a lower bound. This isn't the light of a transition within Pt's own d or f shells, which wasn't calculated. In our tests of an earlier version of this method in GaN, emission peaks were 0.15 to 0.9 eV too low, or 4 to 26% of its gap.", "Where Pt has a partly filled d or f shell, its levels are less sure, since r²SCAN misplaces such a shell.", "N₂ is taken as no richer than at 1000 K and 1 bar, and all else is at 0 K. With the Fermi level less than 0.35 eV below the conduction-band bottom its energy is below zero, so it would form until it had pushed the Fermi level back. No growth is in equilibrium with so unstable a crystal. ", "The size correction reaches 1.6 eV in the first supercell, so the energy at a charge of −3 is less sure. The charge +2 is stable by only 0.05 eV, which is within this method's error, so it may not be stable at all. Its structure at a charge of −2 and −3 isn't described here, and may differ by bonds that are broken or made. HSE06 often makes so wide a gap too narrow, by a few tenths of an eV or, in the widest, by over 2 eV, so levels may lie further from one edge or both than is given, and one just inside the true gap may be missed. The edges' error also passes into the formation energies of charged states, and of those with a shallow or localised carrier.", "The chemical potentials rest on energies at 0 K in r²SCAN, by our DFT code, of the elements, the host and any competing phases, each relaxed within its symmetry and searched for lower magnetic states in small cells. Those phases were picked from lists of known and predicted crystals by earlier calculations and learned potentials' estimates, so one may have been missed. Unmeasured cells that seem to be only the host with a little of the guest weren't counted."], "on HSE06": ["Our DFT code then relaxed the perfect cell and ten of the defect's structures in HSE06, on the same lattice. The perfect cell's atoms moved by up to 0.01 Å, which gained 0.01 eV, and the defect's structures were given the same moves beforehand. The valence-band top and the gap of 5.04 eV are HSE06's by our DFT code for the crystal's own cell, whose atoms were relaxed likewise, but on a k-mesh and with its symmetry kept. That narrowed the gap by 0.04 eV.", "At each structure's end our DFT code searched for a lower electronic state, with the net spin free. The atoms were held in that search, so it can miss a state that is lower only once they have moved. For the states that count it found none more than 0.03 eV lower.", "Last, this hybrid relaxed the defect straight from each supplied structure. At +3 that gave no clearly lower state that is counted.", "With r²SCAN, VASP also relaxed the states that are stable or nearly so in a larger supercell, of 240 atoms whose images lie 14.4 Å apart, and corrected them likewise. That changed their energies by −0.20 eV at +3, −0.13 eV at +2, +0.03 eV at +1, +0.03 eV at 0, +0.01 eV at −1, −0.02 eV at −2 and −0.01 eV at −3. HSE06 wasn't run in that cell, and its energies at those charges are given the same changes. A still larger cell might move a level by up to as much again, either way. Any other charge takes the change of the nearest one that was repeated, or of that one's earlier structure where the larger cell chose another.", "As the Fermi level rises through the gap, the defect's charge goes from +3 to +1, then 0, then −1, then −2, then −3. (+3/+1) lies 0.67 eV above the valence-band top and 4.37 eV below the conduction-band bottom. It takes more than one electron at once, but there the charge +2 lies 0.08 eV higher, so near that a negative U isn't shown. (+1/0) lies 2.03 eV above the valence-band top and 3.02 eV below the conduction-band bottom. (0/−1) lies 2.58 eV above the valence-band top and 2.46 eV below the conduction-band bottom. (−1/−2) lies 3.32 eV above the valence-band top and 1.73 eV below the conduction-band bottom. (−2/−3) lies 3.45 eV above the valence-band top and 1.60 eV below the conduction-band bottom.", "Counting from the valence-band top, the study from r²SCAN's energies, in HSE06's gap of 5.08 eV on r²SCAN's structure, has (+3/+2) at 0.70 eV; (+2/+1) at 0.81 eV; (+1/0) at 2.18 eV; (0/−1) at 2.79 eV; (−1/−2) at 3.29 eV; (−2/−3) at 3.56 eV.", "At a charge of +1, it has 6 N at 2.06 to 2.49 Å, where Al had 4 N at 1.85 to 1.93 Å, and lies 0.5 Å off the site, and one N atom has moved 1.1 Å towards the defect's site. At a charge of 0, with one unpaired electron and 68% of the atoms' spin on one Pt and one N, it has 5 N at 2.07 to 2.31 Å, where Al had 4 N at 1.85 to 1.93 Å, and lies 0.5 Å off the site, and one N atom has moved 1.0 Å towards the defect's site. At a charge of +3, it has 5 N at 2.04 to 2.32 Å, where Al had 4 N at 1.85 to 1.93 Å, and lies 0.4 Å off the site, and 2 N atoms have moved 1.1 to 1.2 Å off their sites, and two N have formed a bond of 1.57 Å. At a charge of −1, it has 4 N at 2.06 to 2.25 Å, where Al had 4 N at 1.85 to 1.93 Å (of which 1 N is now 2.82 Å away), and lies 0.7 Å off the site, and one N atom has moved 1.0 Å towards the defect's site. At a charge of −2, with one unpaired electron and 46% of the atoms' spin on one Pt, it has 4 N at 2.08 to 2.42 Å, where Al had 4 N at 1.85 to 1.93 Å, and lies 0.5 Å off the site.", "The defect's own relaxation in HSE06 gained 0.85 eV at +3, 0.06 eV at +2, 0.05 eV at +1, 0.04 eV at 0, 0.05 eV at −1, 0.04 eV at −2 and 0.01 eV at −3.", "At a charge of −1 the defect can capture a hole from the valence-band top, which frees 2.58 eV. The atoms then move, by 2.9 amu^½ Å in mass-weighted distance, and give 1.11 eV to phonons, so the emission peaks at 1.47 eV. Of that relaxation, 0.24 eV is the correction for the cell's size, mostly for the ions' polarisation beyond it. The motion and its forces are only those within the cell. By the forces that set off that motion, the phonons' mean energy is 50 meV, and so the Huang–Rhys factor is 22. That makes the band 0.56 eV wide at half its height in the cold, and 0.64 eV at 300 K. The two states' parabolas cross 0.48 eV up, which is the classical barrier to capture without light. Any error in HSE06's gap passes into these energies. Stiff modes rule the phonons' mean energy, so the Huang–Rhys factor is a lower bound. This isn't the light of a transition within Pt's own d or f shells, which wasn't calculated. This hybrid's light, as it's calculated here, wasn't checked against measurement.", "Where Pt has a partly filled d or f shell, its levels are less sure, since its starting structures and spins come mostly from semilocal functionals, and a hybrid too can misplace such a shell.", "The charge −2 is stable by only 0.07 eV, which is within this method's error, so it may not be stable at all. HSE06 often makes so wide a gap too narrow, by a few tenths of an eV or, in the widest, by over 2 eV, so levels may lie further from one edge or both than is given, and one just inside the true gap may be missed."], "on DD-RSH-CAM": ["Our DFT code then relaxed the perfect cell and ten of the defect's structures in DD-RSH-CAM, on the same lattice. The perfect cell's atoms hardly moved. The valence-band top and the gap of 5.89 eV are DD-RSH-CAM's by our DFT code for the crystal's own cell, whose atoms were relaxed likewise, but on a k-mesh and with its symmetry kept. That hardly changed the gap. DD-RSH-CAM's share of exact exchange falls from 100% at short range to 23% at long range, which is the inverse of the crystal's electronic permittivity, and is half way between at 0.3 Å.", "At each structure's end our DFT code searched for a lower electronic state, with the net spin free. The atoms were held in that search, so it can miss a state that is lower only once they have moved. For the states that count it found none more than 0.03 eV lower.", "Last, this hybrid relaxed the defect straight from each supplied structure. At +3 that gave no clearly lower state that is counted.", "With r²SCAN, VASP also relaxed the states that are stable or nearly so in a larger supercell, of 240 atoms whose images lie 14.4 Å apart, and corrected them likewise. That changed their energies by −0.20 eV at +3, −0.13 eV at +2, +0.03 eV at +1, +0.03 eV at 0, +0.01 eV at −1, −0.02 eV at −2 and −0.01 eV at −3. DD-RSH-CAM wasn't run in that cell, and its energies at those charges are given the same changes. A still larger cell might move a level by up to as much again, either way. Any other charge takes the change of the nearest one that was repeated, or of that one's earlier structure where the larger cell chose another.", "It takes more than one electron at once, but there the charge −2 lies 0.01 eV higher, so near that a negative U isn't shown.", "Counting from the valence-band top, the study from r²SCAN's energies, in HSE06's gap of 5.1 eV, has (+3/+2) at 0.70 eV; (+2/+1) at 0.81 eV; (+1/0) at 2.18 eV; (0/−1) at 2.79 eV; (−1/−2) at 3.29 eV; (−2/−3) at 3.56 eV. That puts (+3/+2) 4.38 eV, (+2/+1) 4.28 eV, (+1/0) 2.91 eV, (0/−1) 2.30 eV, (−1/−2) 1.80 eV and (−2/−3) 1.53 eV below HSE06's conduction-band bottom.", "At a charge of +1, it has 6 N at 2.06 to 2.49 Å, where Al had 4 N at 1.85 to 1.93 Å, and lies 0.5 Å off the site, and one N atom has moved 1.1 Å towards the defect's site. At a charge of +2, with one unpaired electron and 65% of the atoms' spin on one N, it has 5 N at 1.99 to 2.32 Å, where Al had 4 N at 1.85 to 1.93 Å, and lies 0.5 Å off the site, and one N atom has moved 1.1 Å towards the defect's site. At a charge of 0, with one unpaired electron and 71% of the atoms' spin on one Pt and one N, it has 5 N at 2.06 to 2.33 Å, where Al had 4 N at 1.85 to 1.93 Å, and lies 0.5 Å off the site, and one N atom has moved 1.0 Å towards the defect's site. At a charge of +3, it has 5 N at 2.03 to 2.33 Å, where Al had 4 N at 1.85 to 1.93 Å, and lies 0.3 Å off the site, and 2 N atoms have moved 1.2 Å off their sites, and two N have formed a bond of 1.58 Å. At a charge of −1, it has 4 N at 2.06 to 2.24 Å, where Al had 4 N at 1.85 to 1.93 Å (of which 1 N is now 2.84 Å away), and lies 0.7 Å off the site, and one N atom has moved 1.0 Å towards the defect's site.", "The defect's own relaxation in DD-RSH-CAM gained 1.11 eV at +3, 0.07 eV at +2, 0.06 eV at +1, 0.05 eV at 0, 0.06 eV at −1, 0.05 eV at −2 and 0.02 eV at −3.", "Of that relaxation, 0.24 eV is the correction for the cell's size, mostly for the ions' polarisation beyond it. The motion and its forces are only those within the cell. By the forces that set off that motion, the phonons' mean energy is 51 meV, and so the Huang–Rhys factor is 22. That makes the band 0.57 eV wide at half its height in the cold, and 0.65 eV at 300 K. The two states' parabolas cross 0.84 eV up, which is the classical barrier to capture without light. Any error in DD-RSH-CAM's gap passes into these energies. Stiff modes rule the phonons' mean energy, so the Huang–Rhys factor is a lower bound. This isn't the light of a transition within Pt's own d or f shells, which wasn't calculated. This hybrid's light, as it's calculated here, wasn't checked against measurement.", "Where Pt has a partly filled d or f shell, its levels are less sure, since its starting structures and spins come mostly from semilocal functionals, and a hybrid too can misplace such a shell.", "The charge +2 is stable by only 0.03 eV, which is within this method's error, so it may not be stable at all.", "The search can miss holes that are trapped on separate anions, and the hybrid was given a further start for them only where its notes say so, on one choice of atoms. So a state with several holes may lie lower than any here, by some tenths of an eV or more, which would move or add levels on the valence band's side."]}, "run_times": ["HSE06 single point, with a search for lower states, in our DFT code, 2 runs (96 atoms): 156 to 539 s each on 8 vCPUs (AMD EPYC, Intel Xeon).", "HSE06 relaxation, with a search for lower states, in our DFT code, 11 runs (96 atoms): 151 to 1,394 s each on 8 vCPUs (AMD EPYC, Intel Xeon).", "HSE06 band edges of the host in our DFT code (16 atoms): 18 s on 16 vCPUs (AMD EPYC).", "HSE06 relaxation of the host's own cell in our DFT code (16 atoms): 50 s on 8 vCPUs (AMD EPYC).", "HSE06 band edges of the host in our DFT code (16 atoms): 128 s on 8 vCPUs (Intel Xeon).", "DD-RSH-CAM single point, with a search for lower states, in our DFT code, 2 runs (96 atoms): 243 to 514 s each on 8 vCPUs (AMD EPYC, Intel Xeon).", "DD-RSH-CAM relaxation, with a search for lower states, in our DFT code, 11 runs (96 atoms): 151 to 1,412 s each on 8 vCPUs (AMD EPYC, Intel Xeon).", "DD-RSH-CAM band edges of the host in our DFT code (16 atoms): 27 s on 16 vCPUs (AMD EPYC).", "DD-RSH-CAM relaxation of the host's own cell in our DFT code (16 atoms): 93 s on 8 vCPUs (AMD EPYC).", "DD-RSH-CAM band edges of the host in our DFT code (16 atoms): 83 s on 8 vCPUs (AMD EPYC).", "HSE06 single point of a reference in our DFT code, 2 runs (1 atoms): 12 to 16 s each on 8 vCPUs (AMD EPYC).", "r²SCAN single point, with a search for lower states, in our DFT code, 8 runs (96 atoms): 27 to 135 s each on 8 vCPUs (AMD EPYC, Intel Xeon).", "r²SCAN single point of a reference in our DFT code, 2 runs (1 atoms): 3 s each on 8 vCPUs (AMD EPYC).", "G₀W₀ of the host in our DFT code (16 atoms): 15 s on 16 vCPUs (AMD EPYC).", "G₀W₀ of a doped supercell in our DFT code, 4 runs (96 atoms): 64 to 147 s each on 16 vCPUs (AMD EPYC)."]}